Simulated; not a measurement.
{"material": "amorphous La₇₇Lu₂₃ oxynitride with 14% N", "nominal_atomic_percent": {"La": 32.06, "Lu": 9.58, "N": 8.17, "O": 50.19}, "how_its_cells_were_made": "The learned potential PET-MAD-S 1.6 cooled 6 melts of about 98 atoms (starting temperature 4000 to 4500 K) at 87 to 99 K/ps, with its pressure corrected to DFT's, to 45% of their starting temperature, and then to 300 K in a few ps. VASP, in r²SCAN+rVV10 without spin, then relaxed each glass's atoms and volume at 0 K. Springs kept the hot anions from pairing. So fast a quench leaves more disorder than a real glass has, and the composition may really crystallise or unmix.", "cell": "Number 4 of 6. One cell's values scatter about the glass's.", "atoms_in_the_cell": {"La": 32, "Lu": 10, "N": 8, "O": 51}, "structure": {"method": "A learned potential's quench, last relaxed in r²SCAN+rVV10 by our DFT code.", "cubic_cell_side_angstrom": 12.037, "positions_angstrom": {"La": [[11.91, 5.49, 2.3], [1.49, 1.52, 6.5], [3.97, 0.56, 1.61], [6.43, 4.94, 10.75], [6.47, 11.58, 7.86], [2.73, 3.46, 3.07], [11.42, 0.31, 9.71], [7.52, 0.91, 2.68], [10.33, 2.94, 4.29], [2.35, 7.08, 8.77], [2.6, 7.49, 3.52], [2.3, 2.75, 11.45], [11.62, 0.97, 1.2], [2.72, 11.49, 9.17], [1.34, 11.31, 4.0], [10.47, 3.98, 11.37], [4.84, 1.02, 5.0], [8.38, 7.16, 1.12], [10.1, 11.86, 6.11], [4.07, 9.43, 6.5], [7.52, 9.29, 5.17], [4.05, 5.21, 5.81], [1.96, 9.74, 0.6], [10.7, 9.32, 2.84], [4.52, 2.7, 8.71], [8.75, 9.27, 8.93], [6.57, 6.81, 7.7], [5.24, 9.45, 2.32], [5.65, 8.74, 10.84], [3.12, 6.12, 12.0], [6.21, 4.47, 2.82], [7.21, 3.48, 6.29]], "Lu": [[5.61, 11.91, 11.0], [8.91, 6.31, 5.16], [11.38, 7.74, 11.5], [0.45, 5.41, 5.89], [10.13, 3.33, 7.78], [8.57, 10.68, 0.34], [10.4, 6.63, 8.05], [0.53, 9.29, 6.67], [1.03, 3.99, 8.71], [8.25, 1.5, 10.71]], "N": [[8.81, 7.8, 6.76], [1.67, 5.44, 4.2], [4.87, 3.03, 6.22], [0.19, 7.18, 7.1], [4.26, 11.94, 7.02], [4.95, 2.53, 2.61], [2.04, 2.07, 8.79], [10.46, 6.08, 0.45]], "O": [[9.99, 9.05, 0.46], [3.05, 10.59, 2.63], [0.02, 2.22, 11.27], [2.22, 9.35, 8.06], [6.24, 4.53, 8.34], [10.53, 8.0, 9.62], [9.13, 11.24, 2.39], [8.79, 7.73, 3.47], [7.34, 7.29, 9.88], [0.25, 10.86, 2.02], [11.66, 1.06, 4.63], [6.47, 9.3, 7.34], [7.93, 2.98, 3.9], [7.45, 10.62, 10.39], [1.09, 11.24, 10.93], [7.13, 0.51, 0.41], [11.96, 3.38, 6.71], [4.28, 5.43, 3.44], [2.66, 1.26, 4.41], [0.58, 7.86, 2.22], [4.84, 10.56, 9.5], [5.77, 11.64, 3.11], [7.67, 11.51, 5.72], [2.04, 9.24, 5.16], [11.03, 4.79, 9.13], [10.72, 5.28, 4.48], [7.07, 9.09, 0.81], [9.88, 0.22, 11.56], [3.59, 7.97, 1.39], [8.2, 3.46, 11.42], [6.85, 5.57, 5.32], [5.32, 8.76, 4.57], [2.21, 5.01, 7.3], [1.84, 4.55, 1.21], [3.84, 1.0, 11.03], [9.25, 2.06, 6.32], [4.24, 7.15, 7.14], [6.46, 5.87, 0.87], [4.52, 10.53, 0.25], [4.41, 3.95, 10.82], [9.11, 4.98, 6.98], [4.37, 6.97, 10.21], [1.5, 7.85, 11.23], [11.27, 10.08, 5.0], [6.46, 1.34, 9.48], [1.8, 5.06, 10.28], [0.46, 11.65, 7.31], [9.84, 2.11, 9.43], [10.89, 3.1, 2.01], [1.89, 1.57, 1.53], [9.75, 11.22, 8.3]]}}, "density": {"method": "The volume that VASP's r²SCAN+rVV10 gave after the learned potential's quench.", "known_error": "It was 4% from the measured density (root mean square) in 45 oxide glasses and dense films.", "g_per_cm3": 6.78}, "thermal_conductivity": {"method": "Calculated by the harmonic theory of Allen and Feldman, in r²SCAN+rVV10 without spin, by our plane-wave PAW DFT code. That relaxed the cell's atoms again at its volume, to 0.003 eV/Å, and found its force constants by perturbation theory, at 500 eV and Γ. They were interpolated to 4×4×4 wavevectors, with the long-ranged forces of the Born charges. A mode's diffusivity sums its couplings to the others by the heat flux, and we gave that sum's delta function a Gaussian's standard deviation of 0.76 meV, which is four spacings of the lower half of the modes. The modes have Bose–Einstein statistics, and the structure is frozen at every temperature. Anharmonicity, the long free paths of sound waves, any electrons' heat and a film's interfaces are left out.", "known_error": "It usually reads low, and it failed its check on films. For about 55 bulk oxide glasses at room temperature, it gave a median 0.8 of the measured value, and 0.65 to 1.1 for eight in ten. About a quarter of those were measured as diffusivities, which we multiplied by our own heat capacities. For 19 oxide and nitride films the median was 0.8 too, but that range was 0.5 to 1.6, and it predicted the changes between one laboratory's films no better than assuming none. In–Zn and In–Ga–Zn oxides read 0.45 to 0.75, and no oxide of Hf or Zr could be checked. Other temperatures are nearly unchecked, and the cold values can be much lower still, as Si₃N₄'s was at 100 K.", "at_300_k_w_per_m_k": 0.708, "along_x_y_and_z_at_300_k_w_per_m_k": [0.705, 0.715, 0.705], "by_temperature_w_per_m_k": {"100 K": 0.442, "150 K": 0.56, "200 K": 0.633, "250 K": 0.679, "300 K": 0.708, "400 K": 0.743, "500 K": 0.76, "600 K": 0.77}}, "dielectric_response": {"method": "Perturbation theory in r²SCAN+rVV10 by our DFT code, on a shifted 2×2×2 mesh, with the ions' part from the harmonic modes at Γ. One soft mode can dominate that part in a cell.", "known_error": "These weren't themselves checked against measurements. In 356 oxide cells both constants were a median 2% above those of a method in VASP, whose static constant erred by about 25% against measured oxides. That one was 1.6 to 1.8 times too high for five of nine films with much La or Zr, and only 0.4 to 0.6 of the four highest measured constants, those of Nb₂O₅, SrTa₂O₆, LaLuO₃ and a bismuth borate.", "electronic_dielectric_constant": 4.66, "static_dielectric_constant": 24.0, "mean_born_charges_e": {"La": 4.01, "Lu": 3.37, "N": -3.26, "O": -2.66}}, "run_times": ["r²SCAN+rVV10 relaxation, perturbation theory with a field and Allen–Feldman sums in our DFT code (101 atoms): 953 s on 16 vCPUs (AMD EPYC)."]}